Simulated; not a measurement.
{"formula": "LaAg2Ga", "space_group": "Amm2", "property": "orbital make-up of the electronic states", "method": {"name": "r²SCAN, with Löwdin's projections of the states", "program": "our DFT code", "known_error": "In our tests on 61 crystals, our DFT code and VASP agreed within 0.05 eV on a centre and 1 point on a share nine times in ten, but another choice of orbitals often changes a share by 10 to 60% of itself, and typically moves a centre by 0.1 eV, or by 0.3 for an early metal's d and 0.7 for a metal's p."}, "notes": ["Our DFT code projects the states on free atoms' orbitals, made orthogonal by Löwdin's method, and our own script averages over energy, so counts and shares are approximate.", "A shell's centre is the mean energy of the middle 80% of its filled states, over all its element's atoms, and its marks are the means around their 10% and 90% points. Its count includes its share of the bonds, so a formally empty shell has one too.", "Energies are from the Fermi level, and states are counted down to −12 eV, or −17 for La 5d, Ga 4s and Ga 4p. A shell may have gaps between its marks, so its centre is a mean and needn't be a level. Weight in a distant band can pull a mark far out, and the centre too.", "Densities of states are of both spins, and are converged to about 5%, except beside narrow peaks and in dips. Those at the Fermi level are averaged over about 0.1 eV, so beside a steep edge they take in its tail.", "The rest of the states lies in shells that aren't named, such as most elements' outer s, or in no orbital, as between the atoms. Most metals' empty p shells aren't projected on, so their neighbours' counts and shares take in part of that weight.", "The d shell of La is wide enough to take in part of the neighbours' states, so its weight in the filled states and at the Fermi level can be too high.", "The f shell of La is empty in the free atom, so its count is mixed in from other states, and its weight in the filled states and at the Fermi level depends much on the projection."], "values": {"filled_shells": {"La 5d": {"electrons_per_atom": 2.3, "centre_eV": -2.39, "lower_mark_eV": -6.2, "upper_mark_eV": -0.3}, "La 4f": {"electrons_per_atom": 0.2, "centre_eV": -1.85, "lower_mark_eV": -5.5, "upper_mark_eV": -0.2}, "Ag 4d": {"electrons_per_atom": 9.7, "centre_eV": -5.2, "lower_mark_eV": -6.0, "upper_mark_eV": -4.2}, "Ga 4s": {"electrons_per_atom": 1.2, "centre_eV": -6.38, "lower_mark_eV": -8.3, "upper_mark_eV": -2.4}, "Ga 4p": {"electrons_per_atom": 2.4, "centre_eV": -2.44, "lower_mark_eV": -5.8, "upper_mark_eV": -0.5}}, "states_at_the_fermi_level_per_eV_per_atom": 0.51, "mean_states_per_eV_per_atom_in_ranges_from_the_fermi_level": {"−1.5 to 0 eV": 0.45, "−0.3 to 0 eV": 0.48, "0 to 0.3 eV": 0.67, "0 to 1.5 eV": 0.6}, "shares_at_the_fermi_level_percent": {"La 5d": 45, "Ga 4p": 23, "Ag 4d": 5, "La 4f": 5, "Ga 4s": 2, "the rest": 20}, "states_at_the_fermi_level_per_eV_per_atom_of_its_element": {"La 5d": 0.92, "La 4f": 0.098, "Ag 4d": 0.053, "Ga 4s": 0.041, "Ga 4p": 0.47}}, "structure": {"cell": {"a": 7.011, "b": 4.648, "c": 10.767}, "sites": [["La", "2a", 0, 0, 0], ["La", "2b", 0.5, 0, 0.1897], ["Ag", "2a", 0, 0, 0.2886], ["Ag", "2b", 0.5, 0, 0.8872], ["Ag", "4c", 0.3034, 0, 0.482], ["Ga", "4c", 0.1882, 0, 0.7231]], "relaxed_in": "r²SCAN", "starting_structure": "a calculated one from the Alexandria database"}, "ground_state": {"method": "r²SCAN", "program": "our DFT code", "energy_above_hull_meV_per_atom": 68, "magnetic_order": "none"}, "notes_on_the_results": {"notes": ["Within 1.5 eV of the Fermi level the density of states, per eV and atom and averaged over about 0.1 eV, is highest (0.85) at the upper end of that range. Within 1.5 eV of the Fermi level it is lowest (0.35) at −1.35 eV."]}, "run_times": {"this_property": ["Our DFT code, r²SCAN single point with density of states (8 atoms, 320 k-points, 2,250-point k-mesh for the density of states): 46 s on 16 vCPUs (AMD EPYC)."]}}